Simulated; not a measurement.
{"formula": "Li6NiH8", "space_group": "Fm-3m", "property": "refractive index and optical absorption", "method": {"name": "r²SCAN by independent particles, moved to HSE06's gap, without excitons, local fields, phonons or spin–orbit coupling", "program": "dft", "known_error": "We have no test on magnets, and in our tests on 54 other crystals with direct gaps over 1.2 eV, it missed the refractive index measured below the gap by 3% on average."}, "notes": ["HSE06 can open a false gap in a magnetic chalcogenide, pnictide or intermetallic compound of V, Cr, Fe, Co or Ni that is really a metal, or make a real gap far too wide: in one of our tests three times the measured one.", "The onsets share the error of HSE06's gap. In our tests on 44 magnetic insulators of 3d metals, HSE06 missed the measured gap, mostly an edge of absorption, by 0.7 eV on average, and was usually too wide.", "The remaining notes are on the crystal's structure and ground state.", "r²SCAN can choose the wrong magnetic order, or give one to a crystal that really has none."], "caution": "Some of these results are doubtful; see the notes after them.", "structure": {"cell": {"a": 7.868}, "sites": [["Li", "24d", 0, 0.25, 0.25], ["Ni", "4a", 0, 0, 0], ["H", "8c", 0.25, 0.25, 0.25], ["H", "24e", 0.2149, 0, 0]], "relaxed_in": "r²SCAN", "starting_structure": "a calculated one, made by putting other elements into a structure from the Materials Project or the Crystallography Open Database and relaxing it with the learned potential PET-OMat"}, "values": {"refractive_index_at_long_wavelengths": 2.09, "electronic_permittivity": 4.37, "refractive_index_at_589_nm": 2.34, "abbe_number": null, "onset_of_direct_absorption_at_1_per_μm_eV": 2.34, "onset_above_band_gap_eV": 0.64, "onset_of_direct_absorption_at_10_per_μm_eV": 2.79, "direct_absorption_at_589_nm_per_μm": 0.056, "efficiency_of_an_ideal_solar_cell_0.5_μm_thick_by_direct_absorption_percent": 11.3}, "ground_state": {"method": "r²SCAN", "program": "dft", "energy_above_hull_meV_per_atom": 22, "magnetic_order": "antiferromagnetic"}, "notes_on_the_results": {"notes": ["Every transition is moved up by 1.31 eV, which makes the least direct gap 1.87 eV, as in HSE06. The band gap in HSE06 is 1.71 eV, and without phonons nothing is absorbed between the two.", "The transition across r²SCAN's least direct gap is forbidden or nearly so: its Kane energy 2|p|²/m is under 0.01 eV. The first transition at that point whose mean Kane energy is 1 eV or more lies 1.21 eV higher.", "Direct absorption that is under 1 per μm, but can still matter in a thick piece, begins at the least direct gap of 1.87 eV.", "Some polarisation reaches 1 per μm at 2.33 eV, and at 2.55 eV all of them do, a spread of 0.22 eV.", "Up to 9 eV, the mean ε₂, smoothed by 0.1 eV, has peaks of 7.3 at 3.2 eV, 2.8 at 5.7 eV and 5.0 at 6.8 eV.", "Light of 589 nm lies above the direct gap, so the index there is the real part of a complex one, which we haven't tested and which can change fast with the wavelength. The mean index rises by 0.2845 from 656 to 486 nm, for an Abbe number of 4.7, which doesn't count, since the crystal absorbs at or near those wavelengths.", "Sunlight (AM1.5G) offers 22.2 mA/cm² above the band gap of 1.71 eV, of which a film 500 nm thick on a mirror, with no reflection at its front, absorbs 8.9 by direct transitions. With only the radiative loss of a perfect absorber with that gap, a film's efficiency would be 11.3%. That is as uncertain as the absorption near the edge.", "The shift exceeds the gap that it corrects, so the strength of the absorption near the edge is uncertain. Where that absorption is strong, the index is uncertain too, even at long wavelengths. In a magnet one shift for all transitions is crude, and those within an ion's own shell, which colour many such crystals, are missing. Its magnetic order, with its orbitals, has less symmetry than the given structure, and so adds to any difference between polarisations. Domains, or warmth, would average that part out.", "The order of its spins splits polarisations that the given structure makes alike, so the spread of the onsets is unsure, and the birefringence may owe something to that order.", "The remaining notes are on the crystal's structure and ground state.", "In its magnetic order, a distortion strains the crystal by up to 0.7%, which is averaged out in the structure that is given.", "Without a U, the gap in r²SCAN of a compound with moments on an open d shell can be several times too narrow."]}, "run_times": {"this_property": ["HSE06 single point (30 atoms, 32 k-points, spin-polarised): 16 s on 16 vCPUs (Intel Xeon).", "r²SCAN single point with independent-particle optics (30 atoms, 150 k-points, 75-point k-mesh for the optics, 120 bands, k·p interpolation between the k-points, spin-polarised): 57 s on 16 vCPUs (Intel Xeon).", "r²SCAN single point with independent-particle optics (30 atoms, 150 k-points, 1 k-point for the optics, 46 empty bands, spin-polarised): 32 s on 16 vCPUs (Intel Xeon).", "Together these used 28 vCPU-minutes."]}}